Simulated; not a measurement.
{"formula": "YBiFe2O6", "space_group": "R3", "property": "magnetic ground state among collinear orders", "method": {"name": "r²SCAN+U (U = 2.5 eV on Fe)", "program": "dft", "known_error": "On oxides and halides with a U in our tests, it told rightly whether a magnet has a net moment or is an antiferromagnet in 158 of 184, missed measured ordered moments by 0.3 μB on average, and gave an order to 10 of 11 that really have none. Its competing phases and elements may have used one too. Put on one zero, their energies agreed within 0.13 meV per atom in nine of ten, but about one magnetic run in fifty ended in another state."}, "notes": ["The moments are spins alone, and a site's is that within a sphere whose radius is about 0.4 of its atom's shortest bond.", "A label such as Fe1 counts that element's sites, in the structure's order.", "The values with spin–orbit coupling rest on a further run, with no atom moved and the spins started along c. All the others leave it out.", "In our tests on oxides, the gap in r²SCAN with a U missed measured ones by 0.5 eV on average, and was about as often too wide as too narrow.", "With spin–orbit coupling a gap in r²SCAN+U is usually too narrow, so it needn't be nearer the real one than the gap without."], "caution": "Some of these results are doubtful; see the notes after them.", "structure": {"cell": {"a": 5.507, "c": 13.753}, "sites": [["Y", "3a", 0, 0, 0], ["Bi", "3a", 0, 0, 0.5004], ["Fe", "3a", 0, 0, 0.224], ["Fe", "3a", 0, 0, 0.7265], ["O", "9b", 0.076, 0.3515, 0.292], ["O", "9b", 0.0971, 0.7487, 0.7939]], "relaxed_in": "r²SCAN+U (U = 2.5 eV on Fe)", "starting_structure": "a calculated one from the Open Quantum Materials Database"}, "values": {"magnetic_order": "ferrimagnetic", "kind_of_order_is_decided_in_this_method": true, "net_moment_μB_per_formula_unit": 0.0, "site_moments_μB": {"Fe1": 3.93, "Fe2": -3.88, "O1": 0.04, "O2": -0.04}, "with_spin_orbit": {"sizes_of_spin_moments_μB": {"Fe": 3.9}}, "without_it_on_the_same_k_points": {"sizes_of_spin_moments_μB": {"Fe": 3.9}}, "list_of_orders": [{"order": "the ground state's order (spins opposed in all of the Fe1–Fe2 pairs at 3.92 Å and all at 3.95 Å)", "energy_meV_per_magnetic_atom": -200}, {"order": "spins opposed in 3/4 of the Fe1–Fe2 pairs at 3.92 Å and 3/4 at 3.95 Å", "energy_meV_per_magnetic_atom": -153}, {"order": "spins opposed in 2/3 of the Fe1–Fe2 pairs at 3.92 Å and 2/3 at 3.95 Å", "energy_meV_per_magnetic_atom": -138}, {"order": "spins opposed in all of the Fe1–Fe2 pairs at 3.92 Å and none at 3.95 Å", "energy_meV_per_magnetic_atom": -125}, {"order": "parallel spins", "energy_meV_per_magnetic_atom": 0}]}, "ground_state": {"method": "r²SCAN+U", "program": "dft", "energy_above_hull_meV_per_atom": 41}, "notes_on_the_results": {"notes": ["By their coarse meshes of k-points, the list's energies can be several meV off.", "Its opposed Fe moments are equal, as in an antiferromagnet, and it counts as ferrimagnetic only because no symmetry relates their sites. Spins are opposed in all of the Fe1–Fe2 pairs at 3.90 Å and in all at 3.94 Å. The pairs that O bridges at over 140° are Fe–O–Fe at 3.90 Å (153°) and 3.94 Å (146°), all opposed.", "This is the lowest state found from ten collinear starts. The list's distances and energies, per Fe, are from rougher runs with fewer k-points, on the structure relaxed from parallel spins. With the two compared states relaxed and with the full k-points, this state lies 209 meV per Fe below parallel spins. The list leaves out further states, from −113 up."]}}